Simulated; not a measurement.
{"fragment": "Cl", "formula": "Cl", "covered_by": "PF3*, 3 in the cell, or 2.9 a nm²", "face": "δ-Ni₂Si(100)", "about": "Part of a network of reactions for the thermal atomic layer deposition of Ni2Si on itself. The slab was cut from the crystal at rev-vdW-DF2's lattice (a = 5.016, b = 3.715, c = 7.040 Å), and is 6.9 Å thick, with its lowest 44% of atoms held and Ni outermost. In rev-vdW-DF2 it had the lowest surface energy, by only 1 to 3%, of 57 endings of 9 low-index faces that aren't polar, each in its smallest cell, at chemical potentials midway between those of the film's equilibria with its two neighbouring solids. In rev-vdW-DF2's tests of this slab with Cl, CO and an adatom, a finer k-mesh than the energies' moved an energy of adsorption by up to 0.007 eV (0.5%), a wider cell (where the site was the same) by 0.009 eV (0.7%), and more held layers by 0.07 eV (5.0%), where the percentages are of those energies' mean size. The film is taken to be this form of the crystal, though it may grow in another, or be amorphous.", "method": "Plane-wave PAW DFT in our DFT code. rev-vdW-DF2 made the structures and vibrations, from starts that learned potentials proposed, and r²SCAN+rVV10, optB88-vdW and RPBE are single points on those structures. optB88-vdW is close kin to rev-vdW-DF2, so their agreement shows little. RPBE has no dispersion, so it binds large fragments too weakly, to the slab and to each other. A star marks what is adsorbed. Energies are electronic, with no zero-point energy unless they say so. PET-MAD ran with D3 dispersion. The slab is Ni48Si24, with its lowest 32 atoms held, in a cell of 1.05 nm² by 22.5 Å, with a dipole correction. Its k-mesh is 2×2 shifted for structures and 3×3 for energies, which are extrapolated from a Gaussian smearing of 0.2 eV. Each energy had a search for lower electronic states. rev-vdW-DF2's also tested for a magnet, and the other methods have spin only where it found one. In a bond or a structure the slab's atoms are marked (s) and the layer's (l), and z is from the slab's highest atom under the layer alone. Atoms count as bonded within 1.22 times the sum of their covalent radii plus 0.1 Å, and hollows of different stacking aren't told apart. Wavenumbers are with the slab held still, so by the reduced mass the stretch of a bond to one of its atoms is too low, by up to about half where that atom is much the lighter. The layer is held still too, so the stretch of a heavy atom's bond to one of its light atoms can be several times too low. The layer's copies are spectators, and whatever the equation names is added to them. Every structure has that same count, which stay whole on the slab but are arranged anew, and its energy is taken against the layer alone, as its own search arranged it, which needn't be the lowest way. What is added can squeeze the spectators into the rest of a small cell, which can cost more than on a wide face at this coverage. Only a metal atom that is added, bare or in a complex, may bond to spectators, and not if one of its ligands is their like. Any other bond to one counts as another species, and so as another step. Whether such a layer would form, or last at a process's temperature, isn't tested here.", "the_layer_alone_in_rev-vdW-DF2": {"copies_by_their_bonds": {"P to 1 Ni": 3}}, "known_errors": ["Against 9 binding energies of H, O and small molecules on Ru, Rh and Ir, derived from measurements, the mean absolute error was 0.33 eV (29% of the mean size) in rev-vdW-DF2, 0.49 (43%) in r²SCAN+rVV10, 0.33 (29%) in optB88-vdW and 0.29 (25%) in RPBE. In rev-vdW-DF2, all of them were too strong. RPBE's error is mostly that of NH₃ and two alkanes, which it binds too weakly or not at all. In rev-vdW-DF2, 7 differences between them of over 0.2 eV (0.61 on average) were 25% off, and 100% had the right sign. So rev-vdW-DF2 missed our pass mark (0.2 eV and 25%, with differences under 50% off and 85% right in sign). Trends between faces are barely tested. No measured case had a halogen, a precursor or a large ligand, or was on Mo or a compound.", "That check is of clean faces. Among spectators only two values were checked, water's binding among O on Ru and CO's barrier to burning among O on Rh (with 0.44 of a layer, against the measured 0.5), and the mean absolute error was 0.18 eV (20% of the mean size) in rev-vdW-DF2, 0.33 (37%) in r²SCAN+rVV10, 0.18 (21%) in optB88-vdW and 0.27 (30%) in RPBE. These are too few for a pass.", "A lower arrangement may exist. A fragment that is no step's reactant has seldom had such a start.", "Of 161 random states and tops on covered faces, a search twice as long from another seed found one lower by over 0.1 eV for 29 (18%), by 1.12 eV at most, and only a higher one for 25. It found one for 1 of the 2 that had none.", "In 14 random cases with no spin in the narrower cells, VASP's r²SCAN+rVV10 gave the saddles' heights over their two ends within 0.008 eV of this program's on average (1.0% of their mean size), and 0.04 eV at worst."], "search": "The learned potential PET-MAD relaxed 64 starts, and then 32 changes to the lowest. Another learned potential relaxed the lowest again. DFT relaxed 5 of the proposed structures.", "reaction": "Cl(g) → Cl*", "its_energy_eV": {"covered": {"rev-vdW-DF2": -3.48, "r²SCAN+rVV10": -3.57, "optB88-vdW": -3.46, "RPBE": -2.91, "range": "0.66 eV, 20% of their mean size (0.11 eV without RPBE)", "signs": "agree"}, "clean": {"rev-vdW-DF2": -3.56, "r²SCAN+rVV10": -3.69, "optB88-vdW": -3.51, "RPBE": -3.08}}, "rise_from_the_clean_face_eV": {"rev-vdW-DF2": 0.09, "r²SCAN+rVV10": 0.11, "optB88-vdW": 0.05, "RPBE": 0.17, "range": "0.12 eV, 114% of their mean size (0.06 eV without RPBE)", "signs": "agree"}, "in_rev-vdW-DF2": {"bonded": "Cl to 2 Ni", "bonded_on_the_clean_face": "Cl to 2 Ni", "bonds_to_the_slab_Å": {"Cl1–Ni(s)": [2.26, 2.27]}, "bader_charge_e": -0.47, "work_function_eV": {"the_layer_alone": 5.45, "with_it": 5.61}, "wavenumbers_cm-1": "79 148 257", "to_the_nearest_spectators_Å": ["Cl1–P(l) 3.84", "Cl1–P(l) 3.84", "Cl1–F(l) 4.71"], "structure_Å": "Cl1 0.00 0.00 1.66; Ni(s) 0.68 0.72 -0.38; Ni(s) -1.05 -1.11 0.00; P(l) -3.70 0.98 2.00; P(l) 1.18 -3.64 2.00; F(l) 3.10 3.27 3.03"}, "run_times": ["a search for a fragment's layers with the learned potential PET-MAD (120 atoms): 4,139 s on 16 vCPUs (AMD EPYC).", "anneals by molecular dynamics, and relaxations with a learned potential, and not DFT (84 atoms): 119 s on one shared H100.", "relaxations with a learned potential, and not DFT, 2 runs (84 to 85 atoms): 1 to 2 s each on one shared H100.", "rev-vdW-DF2 relaxation of a slab in our DFT code, 10 runs (84 to 85 atoms): 61 to 416 s each on 16 vCPUs (AMD EPYC, Intel Xeon).", "rev-vdW-DF2 single point on a slab in our DFT code, with a search for lower electronic states, 4 runs (84 to 85 atoms): 38 to 454 s each on 16 vCPUs (AMD EPYC, Intel Xeon).", "a search for a fragment's poses with the learned potential PET-MAD (73 atoms): 44 s on 16 vCPUs (AMD EPYC).", "a search for a fragment's poses among spectators with the learned potential PET-MAD (85 atoms): 322 s on 16 vCPUs (AMD EPYC).", "r²SCAN+rVV10 single point on a slab in our DFT code, with a search for lower electronic states, 2 runs (84 to 85 atoms): 138 to 178 s each on 16 vCPUs (AMD EPYC).", "optB88-vdW single point on a slab in our DFT code, with a search for lower electronic states, 2 runs (84 to 85 atoms): 66 to 77 s each on 16 vCPUs (AMD EPYC, Intel Xeon).", "RPBE single point on a slab in our DFT code, with a search for lower electronic states, 2 runs (84 to 85 atoms): 46 to 157 s each on 16 vCPUs (AMD EPYC, Intel Xeon).", "rev-vdW-DF2 force constants of an adsorbate by finite differences in our DFT code (85 atoms): 92 s on 16 vCPUs (AMD EPYC)."]}